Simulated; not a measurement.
{"formula": "NaAuCl6", "space_group": "C2/m", "property": "Bader charges", "method": {"name": "r²SCAN+rVV10, with Bader's analysis of the density", "program": "our DFT code", "known_error": "In our tests on over 100 crystals, our DFT code's and VASP's mean charges of an element differed by 0.01 e in the median, and by about 0.3 e at most, in perchlorates, where our DFT code's match a calculation with all the electrons."}, "notes": ["Sites are numbered by element in the order of the structure's list, and are given only where an element's atoms differ by 0.05 e or more.", "A Bader charge is not an oxidation state: in a salt it's usually smaller, and in an alloy it also counts how the atoms share the space.", "Our own script averages the atoms' charges, and gives any maximum of the density on a bond between two like atoms of a non-metal or metalloid to those atoms.", "The values leave out spin–orbit coupling.", "The remaining notes are on the crystal's structure and ground state.", "In our tests on compounds of Rh, Ir, Pd, Pt or Au with oxygen or a halogen, the gap in r²SCAN+rVV10 was typically 30 to 50% narrower than HSE06's, which may itself be too wide."], "values": {"mean_charges_e": {"Na": 0.88, "Au": 0.84, "Cl": -0.29}, "charges_of_unlike_sites_e": {"Cl1": 0.0, "Cl2": -0.43}, "mean_basin_volumes_Å3": {"Na": 9.1, "Au": 21.6, "Cl": 31.1}}, "structure": {"cell": {"a": 6.671, "b": 9.9, "c": 7.446, "beta": 111.08}, "sites": [["Na", "2a", 0, 0, 0], ["Au", "2c", 0, 0, 0.5], ["Cl", "4i", 0.4669, 0, 0.1205], ["Cl", "8j", 0.0373, 0.1651, 0.2969]], "relaxed_in": "r²SCAN+rVV10", "starting_structure": "a calculated one from the Alexandria database"}, "ground_state": {"method": "r²SCAN+rVV10", "program": "our DFT code", "energy_above_hull_meV_per_atom": 68, "magnetic_order": "none"}, "notes_on_the_results": {"notes": ["The basins leave out 5% of the cell, where the density is under 0.001 electrons per bohr³."]}, "run_times": {"this_property": ["Our DFT code, r²SCAN+rVV10 single point with Bader charges (8 atoms, 180 k-points): 35 s on 4 vCPUs (Intel Xeon)."]}}